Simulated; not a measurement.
{"title": "A matched pair for the selective deposition of Mo: Mo(CO)₆, with MeSO₃H as the inhibitor, on Mo(110) and on Si₃N₄", "precursor": "Mo(CO)₆ [hexacarbonylmolybdenum]", "inhibitor": "MeSO₃H [methanesulfonic acid]", "co-reactant": "H₂ [hydrogen]", "series": ["Selective deposition: Mo(CO)₆ [hexacarbonylmolybdenum], after each inhibitor, on two surfaces. The first is bare Mo(110), and the second is amorphous Si₃N₄ with 4.3 NH₂ and 4.3 NH per nm²"], "method": "Plane-wave PAW DFT, on periodic slabs. Learned potentials quenched any glass and proposed the poses and paths, and r²SCAN+rVV10 refined the lowest, so it gives the structures, bond lengths and charges. The other functionals' energies are single points on those structures, with hybrids only where the slab has a gap. A lower pose or path may exist, and only a few sorts of first reaction were searched. On a layer those were up to three sorts at what is left of the surface, and one attack on the inhibitor.", "known_errors": "Such calculations failed our test of whether they predict a measured selectivity. A kinetic rule, which we fixed beforehand, turned their energies into a call of growth on one surface, on the other, or with no selectivity. It was right for 22 of 50 published cases (44%), where always saying “no selectivity” is right for 25. Of the 25 selective cases it got 6 and had 3 backwards, and it called 9 of the other 25 selective. Where all the functionals agreed it was right for 19 of 38. On 24 further cases it got 11, as does that same guess. This tests the slabs, the energies and that rule together, and says nothing of any one energy's accuracy. The simpler comparisons of rates that are given here weren't tested themselves, and neither they nor the methods' agreement should be read as a forecast of whether or where a film grows. Each surface is one small, ideal patch, which is taken to stay as it is. A rate is that of the most reactive site that was found, however scarce, so a face with few such sites can seem as reactive as one with many. Steps, grain boundaries, dirt, later reactions, the precursor's decomposition in the gas and the growth of nuclei are left out, so a ratio of first steps' rates isn't a film's selectivity. This method's transition states missed our check against measurements: r²SCAN+rVV10 put 18 of 19, mostly of small molecules on silicon and metals, lower against the gas than experiments do, and was off by 0.38 eV on average (76% of their mean size, or 3.7 decades in a rate at 250 °C), and rev-vdW-DF2 by 0.30 eV (59%). A second check judged r²SCAN+rVV10's mean errors by pass marks that we fixed beforehand. Its measurements are mostly of small molecules, and its desorptions mostly of weakly bound ones, near 200 K. The 55 free-energy barriers to desorption from metals were 22% off, mostly too high, which passes, but is no better than guessing one value for all (rev-vdW-DF2 was 30% off, mostly too low, and misses). Without Au and Ag r²SCAN+rVV10's error is 32%, which would miss. The 31 on bare oxides and graphite were 18% off, which passes (rev-vdW-DF2 was 29% off, and misses). The 20 prefactors of desorption were 1.5 decades off, mostly too high, which only just passes, but is no better than guessing one value for all. The 16 free-energy barriers to a first reaction on metals were 26% off, mostly too low, which misses (rev-vdW-DF2 was 26% off, mostly too low, and misses). The 14 free-energy barriers to a layer's decomposition on metals were 51% off, mostly too high, which misses, and is no better than guessing one value for all (rev-vdW-DF2 was 50% off, and misses). The worst was four times too high, in a perfect layer that left its fragments no free site, and 3 more layers gave no value. The 10 chances that a precursor reacts at a collision were 4.2 decades off, too high in 8, which misses, and is no better than guessing one value for all (rev-vdW-DF2 was 4.0 decades off, too high in 8, and misses). About half of those references are our estimates from the dose that saturates a face, whereas the calculation is for its best site. The 12 chances that H₂ or CH₄ reacts at a collision with a metal were 1.6 decades off, too high in 12, which passes (rev-vdW-DF2 was 1.0 decades off, too high in 10, and passes). The 43 full layers' densities were 27% off, which misses. On metals the outcome was right for 42 of 43 molecules that react on heating, and 18 of 27 that leave whole, which misses. Another 5 of its slowest cases hadn't ended. No rate was checked for a precursor of Mo, Ru or Hf, on a native oxide, or for any precursor on a layer. The Si₃N₄ slab isn't in its lowest form. The values here count from the slab as it was prepared, unless they say otherwise.", "definitions": "Energies are electronic ones, in eV, with no zero-point term. A binding energy, a top and a reaction energy count from the surface and the molecule apart, and are negative where they lie lower. A reaction's top is its highest saddle, or what stands in for one, and its products may lie higher still. Its barrier is that top above the whole molecule's bound state, as it's given. No barrier was searched between that state and the gas or a path's start, so the desorption barrier is taken as the binding's size. A reaction's values are those of the site where its path was followed, and its product may lie lower at another. A table of the fastest reaction's rates takes each method's own fastest at each temperature. But on a layer each reaction's way in from the gas was followed too, and gives the top where it's the harder step. A layer's loss counts from the intact layer, with any co-reactant apart. It's that of one of the better-held molecules, so a weaker one may go sooner, and the last ones later. A method that has no value for it is given r²SCAN+rVV10's in the fates. Those and the uptakes are a freshly dosed layer's, before any co-reactant. A star marks what is bound to the surface, and ·H a molecule or ligand that has taken up a hydrogen.", "rates": {"about": "Rates are by transition-state theory, from each named method's energies on r²SCAN+rVV10's structures, with a value for each temperature. The spread is the range of the methods' logarithms. rev-vdW-DF2 and optB88-vdW are close kin, so their agreement shows little. Gases are ideal, with their translation, rigid rotation, symmetry number and spin. Calculated vibrations are r²SCAN+rVV10's harmonic ones, of the whole molecule and of the surface's light atoms that it engages. A small imaginary one counts as real, and any under 50 cm⁻¹ is raised to that. Estimated vibrations come from a rule of ours, which turns a gas's rigid motions into soft vibrations and is fitted to calculated ones, so their prefactors are only typical ones. On 919 calculated states, most of them outside that fit, it misses the free energy's thermal part by 12% on average (about 13-fold in a rate at 280 °C), and by far more with bulky ligands, so it's shifted to match a like calculated state where there is one. For a bulky precursor that is bonded or reacting on an insulator's layer, that shift instead comes from fits of ours to how tightly its structure is held, made on about 4,000 calculated states. With each face left out in turn, they miss those states' thermal part by 5% on average (about threefold in a rate at 250 °C). They're less sure in the most crowded states, and at a top that is no saddle. On a conductor's layer the same fits are used, and are less sure, since they were made on insulators. They're corrected there by half of their mean miss on the clean face, for that precursor or else for others. Every site is taken to cover 0.2 nm², to match the calculated one, to ignore its neighbours and to trap each molecule that strikes it while it's empty. Desorption follows from that by detailed balance. “At once” marks a constant over kT/h, about 10¹³ s⁻¹, where this theory fails and no spread is given. A reaction's rate is how fast an unreacted site is converted for good, if that were its only reaction. A product can fall back until its by-product leaves, or until a further step uses it up, which is assumed to take a second. Only the time that a site spends unreacted is counted, so a rate can exceed that step's. A reaction with no barrier, whose product lies below the bound molecule, is taken straight from the gas, with no wait as that molecule, so its rate is an upper limit. A layer's group that leaves as a molecule counts as lost only once it's in the gas. An H atom that splits off an arriving molecule on a metal is assumed not to return. The rate includes the wait for a molecule, so it can't exceed the collisions, and methods that all reach that limit may still differ on the barrier. Tunnelling, other conformers and a weakly bound molecule's free gliding are left out, so the spread isn't the whole error. These are single steps on an ideal face, and not rates of growth.", "celsius": [150, 250, 350], "pressures_Pa": {"precursor": 10, "inhibitor": 100, "co-reactant": 100}}, "surfaces": {"Mo(110)": {"is": "bare Mo(110)", "work_function_eV": {"r²SCAN+rVV10": 4.74}}, "Si₃N₄": {"is": "amorphous Si₃N₄ with 4.3 NH₂ and 4.3 NH per nm²", "note": "This is one patch of 1.2 nm² of one glass, whose sites differ from each other and from other patches'. Its top has tetrahedra that share an edge, which may be unusually reactive.", "slab's_band_edges_from_the_vacuum_eV": {"r²SCAN+rVV10": {"highest_filled": -4.53, "lowest_empty": -0.76}, "HSE06-D3(BJ)": {"highest_filled": -5.15, "lowest_empty": -0.75}}}}, "precursor_on_the_clean_surfaces": {"Mo(110)": {"cell": "1.12 nm², 64 atoms before the gas, 3×3 k-points and 540 eV", "doubts": ["Some of these results are doubtful; see the notes after them."], "whole_molecule": {"held_by": "9 bonds between its C and the face's Mo, 4 bonds between its Mo and the face's Mo and 5 bonds between its O and the face's Mo", "shortest_distances_Å": {"its C to the face's Mo": 2.02, "its Mo to the face's Mo": 2.69, "its O to the face's Mo": 2.12}, "its_most_stretched_bond": "Mo–C, by 22%", "bader_charge_of_the_bound_molecule_e": -3.18, "binding_energy_eV": {"r²SCAN+rVV10": -5.35, "rev-vdW-DF2": -4.77, "optB88-vdW": -4.51, "spread": "0.84 eV (16%)"}, "vibrations": "calculated", "desorption": {"log10_prefactor_per_second_at_250_C": 20.0, "log10_rate_constant_per_second": {"r²SCAN+rVV10": [-44.3, -32.0, -23.7], "rev-vdW-DF2": [-37.4, -26.4, -19.0], "optB88-vdW": [-34.3, -23.9, -16.9], "spread": [10.0, 8.1, 6.8]}}}, "fastest_reaction_by_r²SCAN+rVV10_at_250_C": {"equation": "Mo(CO)₆ → Mo(CO)₅* + CO*", "doubts": ["Some of these results are doubtful; see the notes after them."], "sort": "scission of its Mo–CO bond", "lengths_at_its_top_Å": {"Mo–C, parting": 2.7}, "bader_charge_of_the_gas's_atoms_at_its_end_e": -3.06, "barrier_eV": {"r²SCAN+rVV10": 0.04, "rev-vdW-DF2": 0.15, "optB88-vdW": 0.19, "spread": "0.15 eV"}, "top_eV": {"r²SCAN+rVV10": -5.31, "rev-vdW-DF2": -4.62, "optB88-vdW": -4.32, "spread": "0.99 eV (19%)"}, "reaction_energy_eV": {"r²SCAN+rVV10": -5.92, "rev-vdW-DF2": -5.3, "optB88-vdW": -5.03, "spread": "0.89 eV (15%)"}, "vibrations": "calculated", "log10_prefactor_per_second_at_250_C": 12.5, "notes_on_the_results": {"doubts": ["One of its bonds parts where no saddle was located, so its saddle is that of another stage.", "Its reaction energy is that of a lower form of the product, to which no way was calculated."]}}, "log10_rate_of_the_fastest_reaction_per_site_per_second": {"r²SCAN+rVV10": [4.2, 4.1, 4.1], "rev-vdW-DF2": [4.2, 4.1, 4.1], "optB88-vdW": [4.2, 4.1, 4.1], "spread": [0.0, 0.0, 0.0]}, "notes_on_the_results": {"doubts": ["The bound molecule has a bond far longer than in the gas (Mo–C, by 22%), so it's only loosely called whole."]}}, "Si₃N₄": {"cell": "1.16 nm², 105 atoms before the gas, 1×1 k-points and 540 eV", "whole_molecule": {"held_by": "1 hydrogen bond between its O and the face's H", "shortest_distances_Å": {"its O to the face's H": 2.25}, "bader_charge_of_the_bound_molecule_e": -0.04, "binding_energy_eV": {"r²SCAN+rVV10": -0.55, "rev-vdW-DF2": -0.41, "optB88-vdW": -0.62, "HSE06-D3(BJ)": -0.67, "ωB97M-V": -0.6, "spread": "0.26 eV (47%)"}, "vibrations": "calculated", "desorption": {"log10_prefactor_per_second_at_250_C": 16.8, "log10_rate_constant_per_second": {"r²SCAN+rVV10": [11.6, 12.6, "at once"], "rev-vdW-DF2": ["at once", "at once", "at once"], "optB88-vdW": [10.7, 11.9, 12.7], "HSE06-D3(BJ)": [10.1, 11.4, 12.3], "ωB97M-V": [10.9, 12.1, 12.8]}}}, "fastest_reaction_by_r²SCAN+rVV10_at_250_C": {"equation": "Mo(CO)₆ → Mo(CO)₅* + CO", "sort": "loss of its CO to the gas", "lengths_at_its_top_Å": {"Mo–C, parting": 2.66, "Mo–N, forming": 2.89}, "barrier_eV": {"r²SCAN+rVV10": 1.09, "rev-vdW-DF2": 1.07, "optB88-vdW": 1.05, "HSE06-D3(BJ)": 1.16, "ωB97M-V": 1.17, "spread": "0.12 eV (11%)"}, "top_eV": {"r²SCAN+rVV10": 0.54, "rev-vdW-DF2": 0.66, "optB88-vdW": 0.43, "HSE06-D3(BJ)": 0.49, "ωB97M-V": 0.57, "spread": "0.23 eV (43%)"}, "reaction_energy_with_the_by_product_in_the_gas_eV": {"r²SCAN+rVV10": -0.04, "rev-vdW-DF2": 0.04, "optB88-vdW": -0.15, "HSE06-D3(BJ)": -0.2, "ωB97M-V": -0.19, "spread": "0.24 eV"}, "desorption_barrier_of_the_by_product_eV": {"r²SCAN+rVV10": 0.32, "rev-vdW-DF2": 0.29, "optB88-vdW": 0.37, "HSE06-D3(BJ)": 0.35, "ωB97M-V": 0.32, "spread": "0.08 eV (25%)"}, "vibrations": "calculated", "log10_prefactor_per_second_at_250_C": 12.6}, "log10_rate_of_the_fastest_reaction_per_site_per_second": {"r²SCAN+rVV10": [-7.6, -6.2, -5.2], "rev-vdW-DF2": [-9.0, -7.4, -6.2], "optB88-vdW": [-6.2, -5.1, -4.3], "HSE06-D3(BJ)": [-6.9, -5.7, -4.8], "ωB97M-V": [-7.9, -6.4, -5.4], "spread": [2.8, 2.3, 1.9]}, "other_reactions": [{"equation": "Mo(CO)₆ → MoC₆O₆(NH₂)*, with what it took from the face in brackets", "doubts": ["Some of these results are doubtful; see the notes after them."], "r²SCAN+rVV10": {"reaction_energy_eV": -0.6}, "notes_on_the_results": {"doubts": ["Its reaction energy is that of a lower form of the product, to which no way was calculated."]}}]}}, "inhibitor_on_the_clean_surfaces": {"Mo(110)": {"cell": "1.12 nm², 64 atoms before the gas, 3×3 k-points and 540 eV", "doubts": ["Some of these results are doubtful; see the notes after them."], "whole_molecule": {"held_by": "2 bonds between its O and the face's Mo", "shortest_distances_Å": {"its O to the face's Mo": 2.32}, "its_most_stretched_bond": "O–H, by 7%", "bader_charge_of_the_bound_molecule_e": -0.18, "binding_energy_eV": {"r²SCAN+rVV10": -1.19, "rev-vdW-DF2": -0.99, "optB88-vdW": -1.03, "spread": "0.20 eV (17%)"}, "vibrations": "calculated", "desorption": {"log10_prefactor_per_second_at_250_C": 17.3, "log10_rate_constant_per_second": {"r²SCAN+rVV10": [3.3, 6.0, 7.8], "rev-vdW-DF2": [5.7, 7.9, 9.4], "optB88-vdW": [5.2, 7.5, 9.1], "spread": [2.4, 1.9, 1.6]}}}, "fastest_reaction_by_r²SCAN+rVV10_at_250_C": {"equation": "MeSO₃H → O₃SMe* + H*, by O–H scission", "doubts": ["Some of these results are doubtful; see the notes after them."], "sort": "scission of its O–H bond", "bader_charge_of_the_gas's_atoms_at_its_end_e": -1.27, "vibrations": "calculated", "notes_on_the_results": {"doubts": ["No barrier was found on the path to its product, so its rate is an upper limit.", "Its reaction energy is that of a lower form of the product, to which no way was calculated."]}}, "log10_rate_of_the_fastest_reaction_per_site_per_second": {"r²SCAN+rVV10": [5.4, 5.4, 5.3], "rev-vdW-DF2": [5.4, 5.4, 5.3], "optB88-vdW": [5.4, 5.4, 5.3], "spread": [0.0, 0.0, 0.0]}, "notes_on_the_results": {"doubts": ["The search for poses also met a reacted state (MeSO₃H → CH₄SO₂* + O*) at about -3.9 eV in r²SCAN+rVV10, below the bound molecule and every product on the surface that is given. No path to it is given, so the molecule may be held more firmly than these values and rates suggest."]}}, "Si₃N₄": {"cell": "1.16 nm², 105 atoms before the gas, 1×1 k-points and 540 eV", "doubts": ["Some of these results are doubtful; see the notes after them."], "whole_molecule": {"held_by": "1 hydrogen bond between its H and the face's N and 2 hydrogen bonds between its O and the face's H", "shortest_distances_Å": {"its H to the face's N": 1.52, "its O to the face's H": 2.1}, "its_most_stretched_bond": "O–H, by 11%", "bader_charge_of_the_bound_molecule_e": -0.13, "binding_energy_eV": {"r²SCAN+rVV10": -1.1, "rev-vdW-DF2": -1.0, "optB88-vdW": -1.09, "HSE06-D3(BJ)": -1.17, "ωB97M-V": -1.03, "spread": "0.17 eV (15%)"}, "vibrations": "calculated", "desorption": {"log10_prefactor_per_second_at_250_C": 17.5, "log10_rate_constant_per_second": {"r²SCAN+rVV10": [4.9, 7.3, 9.0], "rev-vdW-DF2": [6.1, 8.3, 9.8], "optB88-vdW": [5.0, 7.4, 9.0], "HSE06-D3(BJ)": [4.1, 6.7, 8.4], "ωB97M-V": [5.7, 8.0, 9.5], "spread": [2.0, 1.6, 1.4]}}}, "fastest_reaction_by_r²SCAN+rVV10_at_250_C": {"equation": "NH₂* + MeSO₃H → O₃SMe* + NH₃", "sort": "condensation of its O–H with the face's N–H group", "lengths_at_its_top_Å": {"O–H, parting": 5.25, "H–N, forming": 1.02, "Si–O, forming": 1.71}, "barrier_eV": {"r²SCAN+rVV10": 0.49, "rev-vdW-DF2": 0.47, "optB88-vdW": 0.44, "HSE06-D3(BJ)": 0.53, "ωB97M-V": 0.38, "spread": "0.15 eV (31%)"}, "top_eV": {"r²SCAN+rVV10": -0.61, "rev-vdW-DF2": -0.52, "optB88-vdW": -0.65, "HSE06-D3(BJ)": -0.64, "ωB97M-V": -0.65, "spread": "0.13 eV (21%)"}, "reaction_energy_with_the_by_product_in_the_gas_eV": {"r²SCAN+rVV10": -1.02, "rev-vdW-DF2": -0.96, "optB88-vdW": -1.06, "HSE06-D3(BJ)": -1.08, "ωB97M-V": -1.06, "spread": "0.12 eV (12%)"}, "desorption_barrier_of_the_by_product_eV": {"r²SCAN+rVV10": 0.35, "rev-vdW-DF2": 0.32, "optB88-vdW": 0.38, "HSE06-D3(BJ)": 0.35, "ωB97M-V": 0.35, "spread": "0.06 eV (17%)"}, "vibrations": "calculated", "log10_prefactor_per_second_at_250_C": 12.3}, "log10_rate_of_the_fastest_reaction_per_site_per_second": {"r²SCAN+rVV10": [5.4, 4.6, 4.0], "rev-vdW-DF2": [5.4, 3.9, 3.2], "optB88-vdW": [5.4, 4.9, 4.2], "HSE06-D3(BJ)": [5.4, 5.1, 4.2], "ωB97M-V": [5.4, 4.9, 4.2], "spread": [0.0, 1.2, 1.0]}, "other_reactions": [{"equation": "MeSO₃H → CH₃SO₃* + H*", "notes_on_the_results": {"doubts": ["No barrier was found.", "At 250 °C its product mostly falls back."]}}, {"equation": "MeSO₃H → O₃SMe* + H*, by O–H scission, opening one of the face's Si–N bonds", "doubts": ["Some of these results are doubtful; see the notes after them."], "notes_on_the_results": {"doubts": ["At 250 °C its product mostly falls back.", "One of its bonds parts where no saddle was located, so its saddle is that of another stage."]}}], "notes_on_the_results": {"doubts": ["One of its paths starts from a minimum at about -1.6 eV in r²SCAN+rVV10, which lies below the bound molecule but wasn't counted as whole. A molecule that settles there is held more firmly, and may face higher barriers, than is given."]}}}, "inhibitor_layers": {"Mo(110)": {"form": "a layer of CH₃SO₃ from MeSO₃H, held by O–Mo bonds (MeSO₃H → CH₃SO₃* + ½ H₂)", "molecules_in_the_cell": 9, "molecules_per_nm2": 5.9, "height_Å": 5.0, "bonds_to_the_face": {"O–Mo": {"for_each_molecule": 2.3, "mean_Å": 2.17}, "S–Mo": {"for_each_molecule": 0.4, "mean_Å": 3.03}}, "share_of_the_face_hidden_from_above": 0.99, "widest_opening_from_above_Å": 0.4, "widest_opening_with_one_missing_Å": 1.2, "energy_of_adding_the_first_eV": {"r²SCAN+rVV10": -2.76, "rev-vdW-DF2": -2.5, "optB88-vdW": -2.6, "spread": "0.26 eV (9%)"}, "loss_by_heat": {"equation": "CH₃O₃S* → CH₃O₂S* + O*", "doubts": ["An acid's layer on a metal may also decompose by C–H scission, which wasn't searched, and so may go far sooner than this.", "Some of these results are doubtful; see the notes after them."], "top_eV": {"r²SCAN+rVV10": 1.44, "rev-vdW-DF2": 1.11, "optB88-vdW": 1.07, "spread": "0.37 eV (26%)"}, "reaction_energy_eV": {"rev-vdW-DF2": 0.24, "optB88-vdW": 0.15}, "vibrations": "calculated and estimated", "log10_rate_of_crossing_its_top_per_molecule_per_second": {"r²SCAN+rVV10": [-3.2, 0.0, 2.1], "rev-vdW-DF2": [0.7, 3.2, 4.8], "optB88-vdW": [1.1, 3.5, 5.1], "spread": [4.3, 3.5, 3.0]}, "notes_on_the_results": {"doubts": ["By r²SCAN+rVV10 at 250 °C its product mostly falls back, so its rate of crossing is an upper limit on its decomposing by this path.", "In CH₃O₃S* → CH₃O₂S* + O* nothing was followed to the gas. Its products lie where the path ended, which may be far above their lowest places. So the molecule may decompose nearly as fast as it crosses that top."]}}, "loss_by_H₂": {"equation": "CH₃O₃S* + H₂ → MeSO₃H + H*", "doubts": ["Where a top has no imaginary vibration, its softest one is taken as the reaction's.", "Some of these results are doubtful; see the notes after them."], "top_eV": {"rev-vdW-DF2": 0.87, "optB88-vdW": 0.93}, "reaction_energy_with_the_by_product_in_the_gas_eV": {"r²SCAN+rVV10": 1.43, "rev-vdW-DF2": 1.3, "optB88-vdW": 1.6, "spread": "0.30 eV (21%)"}, "vibrations": "calculated", "log10_rate_per_molecule_per_second": {"optB88-vdW": [-10.7, -7.0, -4.7]}, "notes_on_the_results": {"doubts": ["A stretch of its way has no located saddle, and a higher one may lie there.", "Its top has no imaginary vibration among the atoms that were moved, so it's very flat, or needs more of the face to move.", "The layer is crowded, in that its weakest molecule gains 1.3 eV less than a lone one in r²SCAN+rVV10. Any one molecule's loss can relieve that, so a fast loss may only thin the layer."]}}}, "Si₃N₄": {"form": "a layer of CH₃SO₃ from MeSO₃H, held by O–Si bonds, in place of some of the face's NH₂ (MeSO₃H + NH₂* → CH₃SO₃* + NH₃)", "molecules_in_the_cell": 4, "molecules_per_nm2": 3.4, "height_Å": 2.9, "bonds_to_the_face": {"O–Si": {"for_each_molecule": 1.0, "mean_Å": 1.69}}, "hydrogen_bonds": {"the face's N–H to its O": {"for_each_molecule": 0.8, "mean_Å": 2.13}}, "share_of_the_face_hidden_from_above": 0.76, "widest_opening_from_above_Å": 2.8, "widest_opening_with_one_missing_Å": 4.8, "face's_protons_left_in_the_cell": {"N–H": 7}, "energy_of_adding_the_first_eV": {"r²SCAN+rVV10": -1.12, "rev-vdW-DF2": -1.02, "optB88-vdW": -1.16, "HSE06-D3(BJ)": -1.19, "ωB97M-V": -1.2, "spread": "0.18 eV (16%)"}, "loss_by_heat": {"equation": "CH₃O₃S* + H* → MeSO₃H", "doubts": ["Some of these results are doubtful; see the notes after them."], "top_eV": {"r²SCAN+rVV10": 3.26, "rev-vdW-DF2": 3.01, "optB88-vdW": 3.03, "HSE06-D3(BJ)": 3.3, "ωB97M-V": 3.28, "spread": "0.29 eV (9%)"}, "note": "In r²SCAN+rVV10 its top is crossed far faster than this, and the rate is set by the escape of what leaves.", "reaction_energy_with_the_by_product_adsorbed_eV": {"r²SCAN+rVV10": 3.18, "rev-vdW-DF2": 2.95, "optB88-vdW": 2.98, "HSE06-D3(BJ)": 3.22, "ωB97M-V": 3.24, "spread": "0.29 eV (9%)"}, "reaction_energy_with_the_by_product_in_the_gas_eV": {"r²SCAN+rVV10": 4.32, "rev-vdW-DF2": 4.01, "optB88-vdW": 4.24, "HSE06-D3(BJ)": 4.44, "ωB97M-V": 4.44, "spread": "0.43 eV (10%)"}, "vibrations": "calculated", "log10_rate_per_molecule_per_second": {"r²SCAN+rVV10": [-32.0, -22.4, -15.9], "rev-vdW-DF2": [-28.3, -19.4, -13.4], "optB88-vdW": [-31.0, -21.6, -15.2], "HSE06-D3(BJ)": [-33.5, -23.6, -16.9], "ωB97M-V": [-33.4, -23.5, -16.8], "spread": [5.2, 4.2, 3.5]}, "notes_on_the_results": {"doubts": ["Another proposed path, which might be lower, came to nothing in DFT.", "The layer is crowded, in that its weakest molecule gains 0.3 eV less than a lone one in r²SCAN+rVV10. Any one molecule's loss can relieve that, so a fast loss may only thin the layer."]}}, "loss_by_H₂": {"equation": "CH₃O₃S* + H₂ → MeSO₃H + H*", "doubts": ["Some of these results are doubtful; see the notes after them."], "top_eV": {"r²SCAN+rVV10": 2.05, "rev-vdW-DF2": 2.04, "optB88-vdW": 2.14, "HSE06-D3(BJ)": 2.01, "ωB97M-V": 2.23, "spread": "0.22 eV (11%)"}, "reaction_energy_with_the_by_product_in_the_gas_eV": {"r²SCAN+rVV10": 1.62, "rev-vdW-DF2": 1.49, "optB88-vdW": 1.71, "HSE06-D3(BJ)": 1.61, "ωB97M-V": 1.69, "spread": "0.22 eV (14%)"}, "vibrations": "calculated", "log10_rate_per_molecule_per_second": {"r²SCAN+rVV10": [-22.1, -17.3, -14.1], "rev-vdW-DF2": [-22.0, -17.2, -14.0], "optB88-vdW": [-23.2, -18.2, -14.8], "HSE06-D3(BJ)": [-21.6, -16.9, -13.7], "ωB97M-V": [-24.2, -19.0, -15.5], "spread": [2.6, 2.1, 1.8]}, "notes_on_the_results": {"doubts": ["The layer is crowded, in that its weakest molecule gains 0.3 eV less than a lone one in r²SCAN+rVV10. Any one molecule's loss can relieve that, so a fast loss may only thin the layer."]}}}}, "precursor_on_a_full_layer": {"Mo(110)": {"note": "These take the layer as given, though r²SCAN+rVV10 doesn't show it to stay at 350 °C.", "cell": "1.54 nm², with 160 atoms in the slab and its layer, 2×2 k-points and a cutoff of 540 eV", "whole_molecule": {"held_by": "no bond or hydrogen bond, going by distances", "shortest_distances_Å": {"its O to an inhibitor's H": 2.58}, "height_of_its_Mo_above_the_undisturbed_layer's_highest_heavy_atom_Å": 4.0, "bader_charge_of_the_bound_molecule_e": -0.02, "binding_energy_eV": {"r²SCAN+rVV10": -0.49, "rev-vdW-DF2": -0.39, "optB88-vdW": -0.58, "spread": "0.19 eV (39%)"}, "vibrations": "estimated", "desorption": {"log10_prefactor_per_second_at_250_C": 16.4, "log10_rate_constant_per_second": {"r²SCAN+rVV10": [11.9, 12.8, "at once"], "rev-vdW-DF2": ["at once", "at once", "at once"], "optB88-vdW": [10.8, 11.9, 12.6]}}}, "fastest_reaction_by_r²SCAN+rVV10_at_250_C": {"equation": "[CH₃O₃S]* + Mo(CO)₆ → [CH₃O₃S]Mo(CO)₅* + CO, where the inhibitor's group is in square brackets", "sort": "an attack at a lone pair of the inhibitor's O", "lengths_at_its_top_Å": {"Mo–C, parting": 3.0, "Mo–O, forming": 2.95}, "barrier_eV": {"r²SCAN+rVV10": 1.43, "rev-vdW-DF2": 1.46, "optB88-vdW": 1.39, "spread": "0.07 eV (5%)"}, "reaction_energy_with_the_by_product_in_the_gas_eV": {"r²SCAN+rVV10": 0.32, "rev-vdW-DF2": 0.47, "optB88-vdW": 0.24, "spread": "0.23 eV (72%)"}, "desorption_barrier_of_the_by_product_eV": {"r²SCAN+rVV10": 0.16, "rev-vdW-DF2": 0.15, "optB88-vdW": 0.2, "spread": "0.05 eV (31%)"}, "vibrations": "estimated", "log10_prefactor_per_second_at_250_C": 12.0}, "log10_rate_of_the_fastest_reaction_per_site_per_second": {"r²SCAN+rVV10": [-11.5, -9.5, -8.0], "rev-vdW-DF2": [-13.2, -10.8, -9.1], "optB88-vdW": [-10.0, -8.2, -6.9], "spread": [3.2, 2.6, 2.2]}}, "Si₃N₄": {"cell": "1.16 nm², with 125 atoms in the slab and its layer, 1×1 k-points and a cutoff of 540 eV", "not_searched": ["The products of loss of its CO to the gas didn't keep their bonds as DFT relaxed them."], "whole_molecule": {"held_by": "no bond or hydrogen bond, going by distances", "shortest_distances_Å": {"its O to the face's H": 2.31}, "height_of_its_Mo_above_the_undisturbed_layer's_highest_heavy_atom_Å": 2.0, "bader_charge_of_the_bound_molecule_e": -0.02, "binding_energy_eV": {"r²SCAN+rVV10": -0.67, "rev-vdW-DF2": -0.52, "optB88-vdW": -0.79, "HSE06-D3(BJ)": -0.71, "ωB97M-V": -0.73, "spread": "0.27 eV (40%)"}, "vibrations": "estimated", "desorption": {"log10_prefactor_per_second_at_250_C": 16.4, "log10_rate_constant_per_second": {"r²SCAN+rVV10": [9.8, 11.1, 11.9], "rev-vdW-DF2": [11.5, 12.5, 13.1], "optB88-vdW": [8.3, 9.9, 10.9], "HSE06-D3(BJ)": [9.3, 10.7, 11.6], "ωB97M-V": [9.0, 10.5, 11.4], "spread": [3.2, 2.6, 2.2]}}}, "fastest_reaction_by_r²SCAN+rVV10_at_250_C": {"equation": "[CH₃O₃S]* + Mo(CO)₆ → [CH₃O₃S]Mo(CO)₅* + CO, where the inhibitor's group is in square brackets", "doubts": ["Its by-product was started where a simple model of dispersion holds it well, so it may bind more strongly elsewhere on the surface."], "sort": "an attack at a lone pair of the inhibitor's O", "lengths_at_its_top_Å": {"Mo–C, parting": 2.99, "Mo–O, forming": 2.75}, "barrier_eV": {"r²SCAN+rVV10": 1.38, "rev-vdW-DF2": 1.35, "optB88-vdW": 1.28, "HSE06-D3(BJ)": 1.35, "ωB97M-V": 1.3, "spread": "0.10 eV (7%)"}, "reaction_energy_with_the_by_product_in_the_gas_eV": {"r²SCAN+rVV10": 0.49, "rev-vdW-DF2": 0.6, "optB88-vdW": 0.32, "HSE06-D3(BJ)": 0.41, "ωB97M-V": 0.32, "spread": "0.28 eV (57%)"}, "desorption_barrier_of_the_by_product_eV": {"r²SCAN+rVV10": 0.18, "rev-vdW-DF2": 0.16, "optB88-vdW": 0.22, "HSE06-D3(BJ)": 0.19, "ωB97M-V": 0.18, "spread": "0.06 eV (33%)"}, "vibrations": "calculated and estimated", "log10_prefactor_per_second_at_250_C": 12.9}, "log10_rate_of_the_fastest_reaction_per_site_per_second": {"r²SCAN+rVV10": [-9.0, -7.2, -6.0], "rev-vdW-DF2": [-10.4, -8.3, -6.9], "optB88-vdW": [-6.3, -5.0, -4.1], "HSE06-D3(BJ)": [-8.1, -6.5, -5.4], "ωB97M-V": [-7.2, -5.8, -4.8], "spread": [4.1, 3.3, 2.8]}, "other_reactions": [{"equation": "Mo(CO)₆ → MoC₆O₆(NH₂)*, with what it took from the face in brackets", "doubts": ["Some of these results are doubtful; see the notes after them."], "r²SCAN+rVV10": {"reaction_energy_eV": 0.19}, "notes_on_the_results": {"doubts": ["Its saddle wasn't followed down to the reactants and the products.", "Other bonds changed too, or an inhibitor was pushed up, and the energies include that."]}}]}}, "precursor_on_a_layer_with_one_molecule_missing": {"Mo(110)": {"note": "These take the layer as given, though r²SCAN+rVV10 doesn't show it to stay at 350 °C.", "cell": "1.54 nm², with 152 atoms in the slab and its layer, 2×2 k-points and a cutoff of 540 eV", "whole_molecule": {"held_by": "no bond or hydrogen bond, going by distances", "shortest_distances_Å": {"its O to an inhibitor's H": 2.54}, "height_of_its_Mo_above_the_undisturbed_layer's_highest_heavy_atom_Å": 3.3, "bader_charge_of_the_bound_molecule_e": -0.21, "binding_energy_eV": {"r²SCAN+rVV10": -0.46, "rev-vdW-DF2": -0.39, "optB88-vdW": -0.6, "spread": "0.21 eV (46%)"}, "vibrations": "estimated", "desorption": {"log10_prefactor_per_second_at_250_C": 16.4, "log10_rate_constant_per_second": {"r²SCAN+rVV10": [12.2, 13.0, "at once"], "rev-vdW-DF2": ["at once", "at once", "at once"], "optB88-vdW": [10.6, 11.7, 12.5]}}}, "fastest_reaction_by_r²SCAN+rVV10_at_250_C": {"equation": "[CH₃O₃S]* + Mo(CO)₆ → [CH₃O₃S]Mo(CO)₅* + CO, where the inhibitor's group is in square brackets", "sort": "an attack at a lone pair of the inhibitor's O", "lengths_at_its_top_Å": {"Mo–C, parting": 3.23, "Mo–O, forming": 3.02}, "barrier_eV": {"r²SCAN+rVV10": 1.18, "rev-vdW-DF2": 1.22, "optB88-vdW": 1.15, "spread": "0.07 eV (6%)"}, "top_eV": {"r²SCAN+rVV10": 0.71, "rev-vdW-DF2": 0.83, "optB88-vdW": 0.55, "spread": "0.28 eV (39%)"}, "reaction_energy_with_the_by_product_in_the_gas_eV": {"r²SCAN+rVV10": 0.43, "rev-vdW-DF2": 0.56, "optB88-vdW": 0.35, "spread": "0.21 eV (49%)"}, "desorption_barrier_of_the_by_product_eV": {"r²SCAN+rVV10": 0.15, "rev-vdW-DF2": 0.14, "optB88-vdW": 0.2, "spread": "0.06 eV (40%)"}, "vibrations": "estimated", "log10_prefactor_per_second_at_250_C": 12.0, "notes_on_the_results": {"doubts": ["The search met a form of the layer that lies 0.31 eV below the one that it was given, and its energies count from that."]}}, "log10_rate_of_the_fastest_reaction_per_site_per_second": {"r²SCAN+rVV10": [-8.8, -7.2, -6.1], "rev-vdW-DF2": [-10.2, -8.4, -7.1], "optB88-vdW": [-5.6, -4.8]}, "other_reactions": [{"equation": "Mo(CO)₆ → Mo(CO)₅* + CO*", "doubts": ["Some of these results are doubtful; see the notes after them."], "r²SCAN+rVV10": {"reaction_energy_eV": 0.19}, "notes_on_the_results": {"doubts": ["At 250 °C its product mostly falls back.", "Its saddle wasn't followed down to the reactants and the products.", "The search met a form of the layer that lies 0.31 eV below the one that it was given, and its energies count from that."]}}], "notes_on_the_results": {"doubts": ["The search met a form of the layer that lies 0.31 eV below the one that it was given, and its energies count from that."]}}, "Si₃N₄": {"cell": "1.16 nm², with 120 atoms in the slab and its layer, 1×1 k-points and a cutoff of 540 eV", "whole_molecule": {"held_by": "hydrogen bonding of its O to the face's H", "shortest_distances_Å": {"its O to the face's H": 2.28}, "height_of_its_Mo_above_the_undisturbed_layer's_highest_heavy_atom_Å": 1.4, "bader_charge_of_the_bound_molecule_e": -0.02, "binding_energy_eV": {"r²SCAN+rVV10": -0.7, "rev-vdW-DF2": -0.58, "optB88-vdW": -0.86, "HSE06-D3(BJ)": -0.77, "ωB97M-V": -0.76, "spread": "0.28 eV (40%)"}, "vibrations": "estimated", "desorption": {"log10_prefactor_per_second_at_250_C": 16.4, "log10_rate_constant_per_second": {"r²SCAN+rVV10": [9.5, 10.8, 11.7], "rev-vdW-DF2": [10.8, 11.9, 12.6], "optB88-vdW": [7.5, 9.2, 10.3], "HSE06-D3(BJ)": [8.5, 10.1, 11.1], "ωB97M-V": [8.7, 10.2, 11.2], "spread": [3.3, 2.7, 2.3]}}}, "fastest_reaction_by_r²SCAN+rVV10_at_250_C": {"equation": "Mo(CO)₆ → Mo(CO)₅* + CO", "sort": "loss of its CO to the gas", "lengths_at_its_top_Å": {"Mo–C, parting": 2.92, "Mo–N, forming": 3.16}, "barrier_eV": {"r²SCAN+rVV10": 1.51, "rev-vdW-DF2": 1.59, "optB88-vdW": 1.5, "HSE06-D3(BJ)": 1.56, "ωB97M-V": 1.45, "spread": "0.14 eV (9%)"}, "top_eV": {"r²SCAN+rVV10": 0.82, "rev-vdW-DF2": 1.01, "optB88-vdW": 0.64, "HSE06-D3(BJ)": 0.78, "ωB97M-V": 0.69, "spread": "0.37 eV (45%)"}, "reaction_energy_with_the_by_product_in_the_gas_eV": {"r²SCAN+rVV10": 0.5, "rev-vdW-DF2": 0.67, "optB88-vdW": 0.37, "HSE06-D3(BJ)": 0.39, "ωB97M-V": 0.29, "spread": "0.38 eV (76%)"}, "desorption_barrier_of_the_by_product_eV": {"r²SCAN+rVV10": 0.15, "rev-vdW-DF2": 0.11, "optB88-vdW": 0.18, "HSE06-D3(BJ)": 0.15, "ωB97M-V": 0.16, "spread": "0.07 eV (47%)"}, "vibrations": "calculated and estimated", "log10_prefactor_per_second_at_250_C": 12.1}, "log10_rate_of_the_fastest_reaction_per_site_per_second": {"r²SCAN+rVV10": [-11.1, -9.0, -7.6], "rev-vdW-DF2": [-13.3, -10.7, -9.0], "optB88-vdW": [-8.9, -7.3, -6.2], "HSE06-D3(BJ)": [-10.6, -8.7, -7.4], "ωB97M-V": [-9.5, -7.8, -6.6], "spread": [4.4, 3.4, 2.8]}, "other_reactions": [{"equation": "Mo(CO)₆ → MoC₆O₆(NH₂)*, with what it took from the face in brackets", "r²SCAN+rVV10": {"reaction_energy_eV": 0.21}, "notes_on_the_results": {"doubts": ["At 250 °C its product mostly falls back."]}}, {"equation": "[CH₃O₃S]* + Mo(CO)₆ → [CH₃O₃S]Mo(CO)₅* + CO, where the inhibitor's group is in square brackets", "doubts": ["Its by-product was started where a simple model of dispersion holds it well, so it may bind more strongly elsewhere on the surface."], "r²SCAN+rVV10": {"top_eV": 0.91, "reaction_energy_with_the_by_product_in_the_gas_eV": 0.66}}]}}, "comparison": {"about": "These are calculated steps on ideal slabs, and no forecast of whether or where a film grows, even where the methods agree. A rule that we built on such steps called 22 of 50 published cases of selective deposition rightly (44%), where always saying “no selectivity” gets 25. What follows comes from the same states as the rates above. The precursor's uptake is how often an empty site gains it for at least a second. Where the bound molecule stays that long, every collision is assumed to count, less any that a calculated saddle before that state turns back. Otherwise it's the collisions times the chance of its likeliest reaction that leaves its central atom there. It has a range where a product can fall back or carry that atom off, or where the whole molecule, if it ignored its neighbours, would fill most sites but leaves within a second, as the further step that uses that state up takes a second or no time. Where r²SCAN+rVV10 has a by-product leave within that second, its calculated exit is the further step, and gives no range. By our own criterion the inhibitor stays where a lone molecule takes the layer's form within 100 s at 100 Pa, and then can't return to the gas within a second. A form that loses an H to a metal, or an acidic one to a bare metallic nitride's N or a metal's adsorbed O (whose hop to the metal is assumed), stays instead unless it's over 0.2 eV uphill in free energy, with that H adsorbed or gone as H₂ at 0.1 Pa, and always where we lack the H's energy. The layer is then taken to be complete, unless heat removes one of its molecules, or takes one over the top of a scission on a metal (other than a β hydrogen's), within a second, which may only thin it, and the precursor then has no rate. Nor has it where a form that wouldn't last crosses such a top, or loses one of two fragments other than H, sooner than it returns to the gas. Otherwise, where no form stays the surface is taken to be clean, though a few molecules may still break there, and where only another form does, whose layer wasn't calculated, the precursor has no rate. A layer is full by our own cut-off on what a further molecule gains, and a missing molecule's site is as it was before the inhibitor came. Further bonds, cross-links and reactions of a molecule's leftover ligands are left out, and only a few sorts of loss were searched. A form that has given off a by-product is assumed not to return, though on a hydroxylated oxide it might, by taking a neighbouring OH's proton.", "the_inhibitor's_fate": {"Mo(110)": {"note": "These leave out a possible way of decomposing, which wasn't searched.", "r²SCAN+rVV10": ["stays", "stays", "thins or decomposes"], "rev-vdW-DF2": ["thins or decomposes", "thins or decomposes", "thins or decomposes"], "optB88-vdW": ["thins or decomposes", "thins or decomposes", "thins or decomposes"]}, "Si₃N₄": {"r²SCAN+rVV10": ["stays", "stays", "stays"], "rev-vdW-DF2": ["stays", "stays", "stays"], "optB88-vdW": ["stays", "stays", "stays"], "HSE06-D3(BJ)": ["stays", "stays", "stays"], "ωB97M-V": ["stays", "stays", "stays"]}}, "log10_of_the_precursor's_uptake_on_Mo(110)_over_that_on_Si₃N₄": {"without the inhibitor": {"r²SCAN+rVV10": [11.8, 10.3, 9.3], "rev-vdW-DF2": [13.2, 11.5, 10.3], "optB88-vdW": [10.4, 9.2, 8.4], "spread": [2.8, 2.3, 1.9]}}, "at_250_C": {"without the inhibitor": "By r²SCAN+rVV10, on Mo(110) the precursor binds by 5.4 eV and stays, and is assumed to be taken up at every collision, which is an upper limit, as any barrier on its way in is left out. On Mo(110) its bound state already has a bond far longer than in the gas, and so is partly reacted. On Si₃N₄ the precursor is taken up by reacting (Mo(CO)₆ → Mo(CO)₅* + CO), at about 10^-6 s⁻¹. Its calculated uptake is at least tenfold faster on Mo(110) by all 3 methods."}}, "run_times": {"about": "Measured hours of all the calculations that this pair draws on, most of which other records share. A card is a GPU.", "programs": ["dft", "dft", "PET-MAD-S 1.6.0", "dft-python", "simple-dftd3 1.7"], "r²SCAN+rVV10": {"core_hours": 2071.96}, "rev-vdW-DF2": {"core_hours": 274.19}, "optB88-vdW": {"core_hours": 227.7}, "HSE06-D3(BJ)": {"core_hours": 2.2, "card_hours": 0.23}, "ωB97M-V": {"core_hours": 31.66, "card_hours": 0.34}, "searches, and other runs": {"core_hours": 805.09, "card_hours": 0.31}}}